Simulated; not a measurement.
{"formula": "Ca2Pt4CuSn3", "space_group": "P-4m2", "property": "orbital make-up of the electronic states", "method": {"name": "r²SCAN, with Löwdin's projections of the states", "program": "our DFT code", "known_error": "In our tests on 61 crystals, our DFT code and VASP agreed within 0.05 eV on a centre and 1 point on a share nine times in ten, but another choice of orbitals often changes a share by 10 to 60% of itself, and typically moves a centre by 0.1 eV, or by 0.3 for an early metal's d and 0.7 for a metal's p."}, "notes": ["Our DFT code projects the states on free atoms' orbitals, made orthogonal by Löwdin's method, and our own script averages over energy, so counts and shares are approximate.", "A shell's centre is the mean energy of the middle 80% of its filled states, over all its element's atoms, and its marks are the means around their 10% and 90% points. Its count includes its share of the bonds, so a formally empty shell has one too.", "Energies are from the Fermi level, and states are counted down to −12 eV, or −17 for Sn 5s and Sn 5p. A shell may have gaps between its marks, so its centre is a mean and needn't be a level. Weight in a distant band can pull a mark far out, and the centre too.", "Densities of states are of both spins, and are converged to about 5%, except beside narrow peaks and in dips. Those at the Fermi level are averaged over about 0.1 eV, so beside a steep edge they take in its tail.", "The rest of the states lies in shells that aren't named, such as most elements' outer s, or in no orbital, as between the atoms. Most metals' empty p shells aren't projected on, so their neighbours' counts and shares take in part of that weight.", "The empty d shell of Ca is projected on for the shares, and not for the counts.", "The d shell of Ca is wide enough to take in part of the neighbours' states, so its weight at the Fermi level can be too high.", "These states are calculated without spin–orbit coupling, which would split Pt 5d and Sn 5p."], "structure": {"cell": {"a": 4.217, "c": 11.666}, "sites": [["Ca", "2g", 0, 0.5, 0.2682], ["Pt", "1a", 0, 0, 0], ["Pt", "1b", 0.5, 0.5, 0], ["Pt", "2g", 0, 0.5, 0.6382], ["Cu", "1c", 0.5, 0.5, 0.5], ["Sn", "1d", 0, 0, 0.5], ["Sn", "2g", 0, 0.5, 0.8611]], "relaxed_in": "r²SCAN", "starting_structure": "a calculated one from the Alexandria database"}, "values": {"filled_shells": {"Pt 5d": {"electrons_per_atom": 9.2, "centre_eV": -3.61, "lower_mark_eV": -5.2, "upper_mark_eV": -2.0}, "Cu 3d": {"electrons_per_atom": 9.8, "centre_eV": -2.58, "lower_mark_eV": -4.0, "upper_mark_eV": -1.7}, "Sn 5s": {"electrons_per_atom": 1.5, "centre_eV": -8.09, "lower_mark_eV": -9.8, "upper_mark_eV": -2.1}, "Sn 5p": {"electrons_per_atom": 3.0, "centre_eV": -3.67, "lower_mark_eV": -6.0, "upper_mark_eV": -0.6}}, "states_at_the_fermi_level_per_eV_per_atom": 0.5, "mean_states_per_eV_per_atom_in_ranges_from_the_fermi_level": {"−1.5 to 0 eV": 0.39, "−0.3 to 0 eV": 0.39, "0 to 0.3 eV": 0.53, "0 to 1.5 eV": 0.46}, "shares_at_the_fermi_level_percent": {"Sn 5p": 33, "Pt 5d": 33, "Ca 3d": 13, "Sn 5s": 3, "Cu 3d": 3, "the rest": 16}, "states_at_the_fermi_level_per_eV_per_atom_of_its_element": {"Ca 3d": 0.31, "Pt 5d": 0.4, "Cu 3d": 0.13, "Sn 5s": 0.048, "Sn 5p": 0.55}}, "ground_state": {"method": "r²SCAN", "program": "our DFT code", "energy_above_hull_meV_per_atom": 69, "magnetic_order": "none"}, "notes_on_the_results": {"notes": ["Within 1.5 eV of the Fermi level the density of states, per eV and atom and averaged over about 0.1 eV, is highest (0.54) at +0.15 eV. Within 1.5 eV of the Fermi level it is lowest (0.33) at the upper end of that range."]}, "run_times": {"this_property": ["Our DFT code, r²SCAN single point with density of states, 2 runs (10 atoms, 243 k-points, 1,536-point k-mesh for the density of states): 45 to 64 s each on 16 vCPUs (Intel Xeon).", "Of these, the runs added for the analysis of the shells (methods run: r²SCAN) used 12 vCPU-minutes.", "Of these, the runs added for the analysis of the Fermi level (methods run: r²SCAN) used 17 vCPU-minutes.", "A calculation may also rest on runs that weren't added for it."]}}